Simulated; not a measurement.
{"formula": "Zr2Ni15Zn2", "space_group": "R-3m", "property": "relaxed structure and formation energy", "method": {"name": "r²SCAN", "program": "dft", "known_error": "On magnetic metals in our tests, it missed measured formation enthalpies by 0.08 eV per atom and volumes by 2% on average. Its competing phases and elements may have used any of our builds. Put on one zero, their energies agreed within 0.13 meV per atom in nine of ten, but about one magnetic run in fifty ended in another state."}, "notes": ["A learned potential took the relaxation's first steps, and DFT finished it. No distortion of lower symmetry was looked for, except any that an order of spins or orbitals brings, so the crystal may be unstable against one.", "The hull is built from a list of measured and predicted phases of these elements, in the same method. Most of those were relaxed by a learned potential and then loosely by DFT, which in a few left the potential's cell as it was.", "In our tests the cohesive energies of 22 transition metals missed by 0.4 eV per atom on average, and a compound carries its elements' errors in proportion.", "The states at the Fermi level are averaged over about 0.1 eV.", "A label such as Ni1 counts that element's sites, in the structure's order.", "The formation energy is relative to ω-Zr (lower in r²SCAN than its usual form), ferromagnetic fcc Ni and hcp Zn.", "Our list of phases has no other structure of this formula, so none was compared."], "caution": "Some of these results are doubtful; see the notes after them.", "structure": {"cell": {"a": 8.119, "c": 11.967}, "sites": [["Zr", "6c", 0, 0, 0.3485], ["Ni", "9d", 0.5, 0, 0.5], ["Ni", "18f", 0.3086, 0, 0], ["Ni", "18h", 0.1647, 0.8353, 0.4892], ["Zn", "6c", 0, 0, 0.1007]], "relaxed_in": "r²SCAN", "before_relaxation": {"source": "a calculated one from the Alexandria database", "space_group": "R-3m", "cell": {"a": 8.199, "c": 12.136}, "sites": [["Zr", "6c", 0, 0, 0.3489], ["Ni", "9d", 0.5, 0, 0.5], ["Ni", "18f", 0.3086, 0, 0], ["Ni", "18h", 0.1643, 0.8357, 0.4887], ["Zn", "6c", 0, 0, 0.1009]]}}, "values": {"formation_energy_eV_per_atom": -0.186, "energy_above_hull_meV_per_atom": 67, "cohesive_energy_eV_per_atom": 4.61, "band_gap_eV": 0.0, "states_at_fermi_level_per_eV_per_atom": 0.82, "unenhanced_sommerfeld_coefficient_mJ_per_K2_per_mol_of_atoms": 1.92, "density_g_per_cm3": 8.7, "volume_Å3_per_atom": 11.98, "magnetic_order": "ferromagnetic", "kind_of_order_is_decided_in_this_method": true, "net_moment_μB_per_formula_unit": 4.79, "dimensions_of_bonding": 3, "is_polar": false, "nearest_neighbours_Å": {"Ni–Ni": 2.33, "Zn–Zn": 2.41, "Zr–Ni": 2.82}, "neighbours": {"Zr": "18 Ni at 2.82 to 3.20 Å, 1 Zn at 2.97 Å and 1 Zr at 3.63 Å", "Ni1": "8 Ni at 2.36 Å, 2 Zn at 2.47 Å and 2 Zr at 3.20 Å [icosahedron]", "Ni2": "8 Ni at 2.36 to 2.51 Å, 2 Zn at 2.78 Å and 2 Zr at 2.82 Å", "Ni3": "8 Ni at 2.33 to 2.47 Å, 1 Zn at 2.54 Å and 3 Zr (1 at 2.86, 1 at 3.02 and 1 at 3.13 Å) [distorted icosahedron]", "Zn": "1 Zn at 2.41 Å, 12 Ni (3 at 2.47, 3 at 2.54 and 6 at 2.78 Å) and 1 Zr at 2.97 Å"}, "lowest_mixture_of_other_formulas": [{"formula": "ZrNi4Zn", "space_group": "F-43m", "share_of_atoms": 0.632, "formation_energy_eV_per_atom": -0.399, "structure_is_from": "the Materials Project"}, {"formula": "Ni", "share_of_atoms": 0.368}], "energy_above_that_mixture_meV_per_atom": 67}, "notes_on_the_results": {"notes": ["DFT often gives a metal weak moments that the real one lacks, so this one's may not be real."]}, "run_times": {"relaxation_and_ground_state": ["The learned potential PET-OMat, first guess at the structure, which DFT may not use (19 atoms): 11 s on 4 vCPUs (AMD EPYC).", "r²SCAN single point, 2 runs (19 atoms): 26 s (200 k-points, light settings) and 29 s (50 k-points, spin-polarised) on 4 vCPUs (Intel Xeon).", "r²SCAN single point, 10 runs (spin-polarised): from 9 s (19 atoms, 200 k-points, light settings) to 2.7 min (38 atoms, 6×6×6 k-mesh) on 16 vCPUs, summing to 6.5 min.", "r²SCAN relaxation, 2 runs (spin-polarised, 5 steps): 36 s (19 atoms, 175 k-points) and 96 s (38 atoms, 108 k-points) on 16 vCPUs.", "r²SCAN single point, 5 runs (38 atoms, 100 k-points, spin-polarised, light settings): 3.0 to 12 min each on 16 vCPUs, summing to 33 min.", "r²SCAN single point with band energies (19 atoms, 432 k-points, bands at 110 k-points, spin-polarised): 80 s on 16 vCPUs (Intel Xeon).", "Together these used 12 vCPU-hours."]}}